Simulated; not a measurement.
{"formula": "MnGe2O6", "space_group": "P4_2/mnm", "property": "effective masses", "method": {"name": "r²SCAN+U without spin–orbit coupling or phonons, as the bare bands' conductivity masses, averaged over each edge's carriers at 300 K", "program": "The DFT code and BoltzTraP2 26.3.1", "known_error": "We have no test on magnets, whose masses depend strongly on the functional and the U."}, "notes": ["A carrier's mass is the harmonic mean over directions.", "The distance to the next band is the least at one k-point, among the states within 0.1 eV of the edge.", "A density-of-states mass is that of one band with both spins which would hold as many carriers.", "The moments are held in their order, which a real crystal may have lost at 300 K. Another order, even of nearly the same energy, can halve or double a heavy mass.", "These masses can depend strongly on the U, and with the same U two codes differed by a quarter in one of our tests. Real carriers in such a crystal may hop as small polarons, which are left out.", "The remaining notes are on the crystal's structure and ground state.", "In our tests on oxides, the gap in r²SCAN with a U missed measured ones by 0.5 eV on average, and was about as often too wide as too narrow.", "r²SCAN+U can choose the wrong magnetic order, or give one to a crystal that really has none."], "caution": "Some of these results are doubtful; see the notes after them.", "structure": {"cell": {"a": 4.403, "c": 8.645}, "sites": [["Mn", "2a", 0, 0, 0], ["Ge", "4e", 0, 0, 0.3334], ["O", "4f", 0.3065, 0.3065, 0], ["O", "8j", 0.3059, 0.3059, 0.3322]], "relaxed_in": "r²SCAN+U (U = 1.7 eV on Mn)", "starting_structure": "a calculated one from the Alexandria database"}, "values": {"electron_mass_mₑ": 0.76, "electron_masses_by_direction_mₑ": {"in the ab plane": 0.51, "along c": 32}, "electron_density_of_states_mass_mₑ": 3.0, "effective_density_of_conduction_states_at_300_K_per_cm3": 1.3e+20, "conduction_bottom_at": "M", "distance_to_the_next_conduction_band_of_its_spin_eV": 0.0, "distance_to_the_conduction_bottom_of_the_other_spin_eV": 0.64, "hole_mass_mₑ": 1.5, "hole_masses_by_direction_mₑ": {"in the ab plane": 1.3, "along c": 1.9}, "hole_density_of_states_mass_mₑ": 0.95, "effective_density_of_valence_states_at_300_K_per_cm3": 2.3e+19, "valence_top_at": "Γ", "distance_to_the_next_valence_band_of_its_spin_eV": 0.45, "distance_to_the_valence_top_of_the_other_spin_eV": 0.11}, "ground_state": {"method": "r²SCAN+U", "program": "dft", "energy_above_hull_meV_per_atom": 0, "magnetic_order": "ferromagnetic"}, "notes_on_the_results": {"notes": ["Two bands of one spin meet at the conduction bottom.", "The gap of these bands, 1.35 eV, is well under HSE06's, 2.54, but HSE06 can overstate the gaps of such compounds, so either may be the nearer.", "The remaining notes are on the crystal's structure and ground state.", "The gap depends on the magnetic order: on the k-points of the final runs in r²SCAN+U, an order with opposed spins at +0.8 meV per Mn has a gap about 0.4 eV wider than the given order's."]}, "run_times": {"this_property": ["r²SCAN+U single point with band energies, 6 runs (18 atoms, 216 k-points, spin-polarised): from 10 s (bands at 40 k-points) to 29 s (bands at 246 k-points) on 16 vCPUs (AMD EPYC), summing to 2.0 min.", "r²SCAN+U single point with band energies (18 atoms, 216 k-points, bands at 1 k-point, spin-polarised): 14 s on 4 vCPUs (AMD EPYC).", "BoltzTraP2, band interpolation and Boltzmann transport (18 atoms, 6 bands, 666 irreducible k-points): 18 s on 4 vCPUs (AMD EPYC).", "Together these used 34 vCPU-minutes."]}}